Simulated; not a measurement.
{"material": "amorphous SiO₂/largely crystalline HfO₂ with an oxide layer of 75% Li and 25% Al", "family": "dipole layers between amorphous silica and largely crystalline hafnia", "design": {"dopant": "Al", "codopant": "Li", "share": 75}, "added_cations_1e14_per_cm2": {"Al": 1.81, "Li": 5.44}, "method": "Learned potentials made this structure. NEP89 quenched the two films, and PET-MAD relaxed them, and then, with every mass set to 25 u, melted the middle of the stack at 5000 K, held it at 3200 K for 4.5 ps, cooled it to 1400 K in 9 ps and then to 100 K, and relaxed it. r²SCAN at 500 eV (PAW, Γ point, dipole correction) then relaxed it for up to 12 steps, towards 0.12 eV/Å. Atoms tagged 0 stayed where the potentials put them, and those tagged 2 moved as one body. The undoped stacks' and crystalline oxides' values were calculated beforehand in the DFT code, with the same PAW files. A threshold shift is the vacuum step of a blank, which is the same stack with a layer of HfO₂, less this stack's.", "check_against_measurements": "This method missed its check: for six elements, differences between mean shifts were 0.32 V off, where 0.25 was allowed and predicting no change gives 0.44. That supports a large change's direction, and not its size. The other quantities are unchecked. Measured with Al alone, in other stacks: +40 mV for each 10¹⁴/cm² (Suarez-Segovia et al., IEEE Electron Device Letters), and +0.12 V for 0.56 nm of its oxide (Zheng et al., IEEE Transactions on Electron Devices, 2022). No measured shift was compared for Li.", "limits": "There is no silicon channel, gate metal or fixed charge, and the layer was put at the interface by hand. The potentials have no explicit long-range electrostatics. PET-MAD's energies favour large dipoles more than r²SCAN's do, so it probably exaggerates differences between layers. The slab's free faces can set its gap. The melt's height is fixed by an assumed volume for each oxide, which the added thickness mostly repeats.", "note": "This is one small glass. Its step scatters from glass to glass by 0.6 to 1.2 V, depending on the layer, so only the mean of many is a prediction. A state's shares are as the DFT code divides it among the atoms, and another division would give other shares.", "zero_of_the_shifts": "The blank only adds HfO₂ to HfO₂, which should shift nothing, yet its vacuum step lies 0.26 ± 0.05 V from that of the stack with no layer, for an unknown cause. So the zero of these shifts is unsure by about that much, and those from the blank were mostly more negative than the measured ones.", "threshold_shift_of_all_cells_V": {"mean": -0.633, "standard_error": 0.081, "cells": 126, "mean_from_the_stack_with_no_layer": -0.372}, "r2SCAN": {"vacuum_step_hafnia_less_silica_eV": -0.394, "slab_gap_eV": 4.098, "highest_filled_state_shares": {"O": 0.94, "Si": 0.03, "Hf": 0.0, "Li": 0.03, "Al": 0.01}, "lowest_empty_state_shares": {"O": 0.39, "Si": 0.0, "Hf": 0.61, "Li": 0.0, "Al": 0.0}, "threshold_shift_V": -0.49, "largest_force_left_eV_per_angstrom": 0.084, "dopants": {"Al": {"effective_coordination_number": 3.81, "oxygen_bond_angstrom": 1.757, "share_of_its_oxygens_on_Si": 0.71, "share_of_its_oxygens_on_Hf": 0.29}, "Li": {"effective_coordination_number": 2.88, "oxygen_bond_angstrom": 1.936, "share_of_its_oxygens_on_Si": 0.56, "share_of_its_oxygens_on_Hf": 0.5}}, "Si_O_Si_bridges": 42, "oxygens_on_one_Si": 12, "O_O_bonds": 0}, "structure_from_the_learned_potentials": {"cell_angstrom": [10.5, 10.5, 27.0], "elements": "O Si O O O O Si O O O Si O O Si O O Si Si Si O O Si O O O Si Si O Si O O O Si O O Si Si O O Si O Si O Si O O O O Si Si O O Si O O Si O O Si O O O O O O O Si O O O Si O O O Hf O O O O O Hf O O Hf O O Hf O O O Hf O O O Hf O O O Hf O Hf O O O O O O O O O O O Hf O O Hf Hf Hf O O Hf O O Hf Hf Hf Hf Hf Hf Hf O O O Hf Hf Hf O O O O O O Hf O Li Al Li Li Li O Al Li O O Li O O O", "tags": "01001000101100110111010010110011010010011000100000010010000101110110111111221222111211221221211221211122211212222211212222212122211111112111121211111111111111", "positions_angstrom": [[7.891, 5.193, 6.162], [9.165, 2.0, 10.517], [6.822, 0.282, 7.892], [1.609, 0.13, 7.843], [2.217, 1.277, 9.873], [0.536, 1.276, 5.721], [8.693, 3.921, 6.827], [8.406, 7.182, 7.864], [0.88, 2.462, 13.228], [0.491, 7.145, 7.756], [9.723, 4.558, 9.726], [7.804, 1.758, 9.692], [2.058, 3.404, 5.213], [9.74, 7.282, 8.802], [9.621, 6.13, 9.942], [6.724, 8.696, 9.881], [4.563, 2.6, 8.101], [1.197, 3.977, 13.658], [1.93, 4.638, 10.876], [6.477, 5.468, 14.415], [5.439, 8.671, 7.596], [10.222, 8.917, 11.348], [3.94, 5.146, 5.074], [1.858, 6.798, 5.483], [2.82, 5.633, 10.012], [4.308, 0.776, 5.772], [5.866, 6.834, 13.648], [8.308, 6.205, 16.284], [6.03, 9.64, 8.746], [7.02, 7.79, 5.69], [4.744, 8.801, 11.61], [3.863, 0.887, 11.759], [7.302, 1.797, 8.158], [9.93, 8.639, 9.685], [4.41, 7.724, 5.328], [0.564, 7.515, 6.16], [5.793, 7.713, 10.856], [9.622, 7.086, 5.532], [4.414, 2.258, 5.024], [3.291, 2.04, 10.788], [0.604, 7.717, 11.903], [1.221, 1.483, 8.645], [6.127, 2.892, 8.199], [3.434, 6.524, 5.81], [6.443, 0.451, 11.542], [3.928, 3.719, 7.146], [5.436, 10.142, 5.415], [4.317, 1.161, 7.364], [8.194, 6.815, 6.283], [3.628, 3.622, 5.558], [8.135, 2.38, 6.874], [1.279, 5.025, 12.324], [0.884, 2.815, 6.142], [3.536, 6.479, 7.42], [10.265, 1.598, 9.368], [1.424, 10.497, 6.221], [8.848, 4.271, 8.387], [2.868, 0.084, 5.484], [5.616, 8.594, 5.979], [0.794, 4.161, 9.802], [0.703, 9.109, 5.902], [6.542, 7.036, 12.114], [2.763, 3.366, 11.479], [4.823, 10.376, 9.577], [10.112, 3.799, 6.053], [4.291, 2.64, 9.678], [3.53, 6.802, 9.071], [1.507, 2.741, 7.658], [5.038, 6.759, 9.783], [8.758, 9.111, 12.032], [5.006, 10.356, 11.233], [2.822, 8.16, 9.438], [3.153, 8.424, 17.465], [5.426, 3.321, 15.629], [10.103, 0.615, 20.447], [8.355, 9.999, 20.16], [1.389, 0.567, 16.428], [6.603, 9.677, 21.972], [8.354, 7.275, 19.968], [8.35, 2.026, 19.961], [2.794, 4.842, 16.647], [7.057, 0.24, 14.036], [9.106, 3.596, 10.87], [4.852, 8.53, 21.549], [10.067, 6.171, 18.265], [4.398, 6.211, 13.309], [1.351, 8.531, 21.553], [1.351, 4.753, 20.163], [5.427, 3.027, 12.794], [4.852, 10.0, 20.157], [8.352, 3.276, 21.547], [8.55, 3.707, 16.663], [8.353, 4.75, 20.16], [2.621, 4.141, 14.554], [8.33, 7.594, 17.695], [3.103, 1.984, 21.916], [3.107, 7.235, 21.925], [6.622, 6.071, 18.264], [6.602, 5.864, 20.451], [3.215, 0.803, 18.365], [9.932, 10.354, 16.273], [10.126, 0.079, 14.348], [4.85, 4.752, 20.161], [6.599, 7.236, 21.92], [6.601, 1.984, 21.914], [0.003, 4.746, 14.449], [8.171, 0.855, 16.355], [4.848, 7.277, 19.965], [6.595, 0.827, 18.407], [4.85, 2.026, 19.96], [10.098, 1.983, 21.919], [1.352, 10.001, 20.16], [3.102, 0.615, 20.445], [1.349, 7.279, 19.97], [8.472, 8.854, 16.094], [8.132, 2.099, 17.877], [8.354, 8.529, 21.551], [4.73, 4.3, 13.978], [3.101, 9.677, 21.973], [1.348, 2.028, 19.963], [4.851, 3.276, 21.546], [10.104, 9.676, 21.976], [10.099, 7.234, 21.929], [10.036, 5.069, 16.395], [10.102, 5.866, 20.454], [1.548, 1.923, 17.813], [1.35, 3.279, 21.549], [6.604, 0.613, 20.445], [3.101, 5.867, 20.453], [6.654, 9.739, 15.681], [4.662, 5.782, 16.447], [0.934, 3.74, 17.051], [6.423, 3.321, 17.954], [6.672, 4.808, 16.54], [4.798, 7.298, 17.843], [4.955, 1.877, 17.653], [6.601, 4.425, 21.974], [6.361, 8.491, 17.48], [9.044, 1.315, 11.983], [10.06, 1.185, 18.21], [5.075, 0.485, 16.184], [10.101, 4.424, 21.976], [1.376, 7.526, 17.892], [3.1, 4.425, 21.976], [3.186, 10.187, 16.76], [7.846, 10.476, 12.535], [5.92, 1.784, 14.348], [0.094, 6.398, 12.972], [2.962, 9.871, 9.046], [3.315, 3.148, 17.522], [0.158, 0.885, 12.935], [6.346, 2.424, 11.384], [1.331, 6.295, 16.296], [5.975, 8.147, 14.578], [2.326, 8.076, 11.322], [0.607, 10.295, 11.618], [2.976, 5.994, 18.369], [10.328, 8.753, 17.678]]}, "structure_after_r2SCAN": {"cell_angstrom": [10.5, 10.5, 27.0], "elements": "O Si O O O O Si O O O Si O O Si O O Si Si Si O O Si O O O Si Si O Si O O O Si O O Si Si O O Si O Si O Si O O O O Si Si O O Si O O Si O O Si O O O O O O O Si O O O Si O O O Hf O O O O O Hf O O Hf O O Hf O O O Hf O O O Hf O O O Hf O Hf O O O O O O O O O O O Hf O O Hf Hf Hf O O Hf O O Hf Hf Hf Hf Hf Hf Hf O O O Hf Hf Hf O O O O O O Hf O Li Al Li Li Li O Al Li O O Li O O O", "tags": "01001000101100110111010010110011010010011000100000010010000101110110111111221222111211221221211221211122211212222211212222212122211111112111121211111111111111", "positions_angstrom": [[7.891, 5.193, 6.162], [9.178, 2.005, 10.483], [6.822, 0.282, 7.892], [1.609, 0.13, 7.843], [2.209, 1.321, 9.881], [0.536, 1.276, 5.721], [8.693, 3.921, 6.827], [8.406, 7.182, 7.864], [0.81, 2.396, 13.037], [0.491, 7.145, 7.756], [9.751, 4.56, 9.697], [7.801, 1.836, 9.677], [2.058, 3.404, 5.213], [9.74, 7.282, 8.802], [9.635, 6.126, 9.939], [6.756, 8.68, 9.836], [4.563, 2.6, 8.101], [1.06, 3.926, 13.445], [1.931, 4.611, 10.767], [6.322, 5.312, 14.172], [5.439, 8.671, 7.596], [10.199, 8.897, 11.294], [3.94, 5.146, 5.074], [1.858, 6.798, 5.483], [2.883, 5.565, 9.943], [4.308, 0.776, 5.772], [5.75, 6.714, 13.464], [8.133, 6.059, 15.991], [6.03, 9.64, 8.746], [7.02, 7.79, 5.69], [4.8, 8.76, 11.586], [3.808, 0.786, 11.74], [7.302, 1.797, 8.158], [9.926, 8.65, 9.636], [4.41, 7.724, 5.328], [0.564, 7.515, 6.16], [5.825, 7.69, 10.791], [9.622, 7.086, 5.532], [4.414, 2.258, 5.024], [3.323, 2.025, 10.815], [0.563, 7.697, 11.876], [1.221, 1.483, 8.645], [6.127, 2.892, 8.199], [3.434, 6.524, 5.81], [6.442, 0.453, 11.369], [3.928, 3.719, 7.146], [5.436, 10.142, 5.415], [4.317, 1.161, 7.364], [8.194, 6.815, 6.283], [3.628, 3.622, 5.558], [8.135, 2.38, 6.874], [1.168, 5.002, 12.148], [0.884, 2.815, 6.142], [3.536, 6.479, 7.42], [10.244, 1.572, 9.319], [1.424, 10.497, 6.221], [8.848, 4.271, 8.387], [2.868, 0.084, 5.484], [5.616, 8.594, 5.979], [0.822, 4.168, 9.661], [0.703, 9.109, 5.902], [6.567, 6.953, 12.014], [2.757, 3.373, 11.449], [4.771, 10.312, 9.545], [10.112, 3.799, 6.053], [4.317, 2.594, 9.683], [3.544, 6.79, 9.057], [1.507, 2.741, 7.658], [5.066, 6.755, 9.712], [8.714, 9.078, 11.918], [4.997, 10.319, 11.196], [2.798, 8.109, 9.487], [2.97, 8.273, 17.159], [5.217, 3.185, 15.312], [9.906, 0.451, 20.14], [8.159, 9.834, 19.853], [1.199, 0.411, 16.132], [6.407, 9.512, 21.665], [8.158, 7.111, 19.661], [8.154, 1.861, 19.654], [2.625, 4.695, 16.375], [6.818, 0.08, 13.826], [9.197, 3.589, 10.863], [4.656, 8.365, 21.242], [9.882, 5.999, 17.978], [4.299, 6.121, 13.001], [1.155, 8.367, 21.246], [1.155, 4.588, 19.856], [5.261, 2.916, 12.483], [4.656, 9.836, 19.85], [8.155, 3.112, 21.24], [8.363, 3.558, 16.395], [8.157, 4.586, 19.853], [2.482, 4.083, 14.309], [8.137, 7.428, 17.418], [2.907, 1.82, 21.609], [2.911, 7.071, 21.618], [6.43, 5.905, 17.96], [6.406, 5.7, 20.144], [3.014, 0.636, 18.059], [9.727, 10.209, 16.058], [9.883, 0.0, 14.135], [4.654, 4.587, 19.854], [6.403, 7.072, 21.613], [6.405, 1.82, 21.607], [-0.185, 4.646, 14.184], [7.964, 0.714, 16.076], [4.652, 7.112, 19.658], [6.393, 0.656, 18.089], [4.654, 1.861, 19.653], [9.902, 1.819, 21.612], [1.155, 9.836, 19.853], [2.906, 0.451, 20.138], [1.153, 7.114, 19.663], [8.278, 8.717, 15.85], [7.922, 1.954, 17.587], [8.157, 8.364, 21.244], [4.573, 4.189, 13.674], [2.905, 9.513, 21.666], [1.152, 1.864, 19.656], [4.654, 3.112, 21.239], [9.908, 9.511, 21.669], [9.903, 7.069, 21.622], [9.852, 4.918, 16.145], [9.905, 5.702, 20.147], [1.36, 1.767, 17.512], [1.154, 3.114, 21.242], [6.408, 0.449, 20.138], [2.905, 5.702, 20.146], [6.45, 9.625, 15.501], [4.475, 5.639, 16.146], [0.75, 3.573, 16.737], [6.216, 3.159, 17.652], [6.495, 4.644, 16.263], [4.611, 7.149, 17.541], [4.737, 1.717, 17.379], [6.405, 4.26, 21.667], [6.184, 8.345, 17.266], [8.987, 1.282, 11.91], [9.861, 1.021, 17.9], [4.834, 0.354, 15.892], [9.905, 4.259, 21.669], [1.209, 7.377, 17.598], [2.904, 4.26, 21.669], [2.979, 10.042, 16.423], [7.802, 10.433, 12.434], [5.663, 1.614, 14.099], [-0.067, 6.325, 12.836], [2.866, 9.837, 9.139], [3.115, 2.996, 17.242], [0.077, 0.834, 12.823], [6.324, 2.419, 11.12], [1.15, 6.136, 16.017], [5.782, 7.981, 14.45], [2.325, 7.946, 11.373], [0.584, 10.269, 11.527], [2.795, 5.851, 18.075], [10.149, 8.582, 17.408]]}, "run_times": ["melt and quench of 2 cells with the learned potential PET-MAD, 64 runs (158 atoms): 1,994 to 8,509 s each on 4 vCPUs (AMD EPYC, Intel Xeon).", "r²SCAN relaxation, 126 runs (158 atoms): 89 to 1,089 s each on 16 vCPUs (AMD EPYC, Intel Xeon).", "HSE06 single point, 4 runs (158 atoms): 384 to 628 s each on 16 vCPUs (AMD EPYC, Intel Xeon)."]}